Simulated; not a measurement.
{"formula": "Bi2Pt2O7", "space_group": "Fd-3m", "property": "quasiparticle band gap", "method": {"name": "G₀W₀ from r²SCAN, without phonons or spin–orbit coupling, but for the values that name the coupling", "program": "dft", "known_error": "In our tests on nine simple compounds of Tl, Pb or Bi, G₀W₀ from r²SCAN was 0.3 eV too wide on average with spin–orbit coupling."}, "notes": ["For the gap with spin–orbit coupling, each band edge is moved as the coupling moves it in r²SCAN.", "Excitons absorb light below this gap: by some tens of meV in a covalent semiconductor, by up to several tenths of an eV in an oxide, and by 1 to 4 eV where molecular ions or separate groups, such as NO₂⁻ or VO₄³⁻, hold them.", "The DFT code gives the quasiparticle levels, and our own scripts extrapolate them in plane waves and k-points and interpolate them onto a denser mesh of k-points.", "The remaining notes are on the crystal's structure and ground state.", "The ground state's two gaps alone don't show whether spin–orbit coupling has inverted the bands."], "values": {"band_gap_eV": 1.93, "gap_type": "indirect", "valence_top_at": "Γ", "conduction_bottom_at": "X", "least_direct_gap_eV": 2.11, "least_direct_gap_at": "Γ", "numerical_error_eV": 0.06, "quasiparticle_weight_at_valence_top": 0.75, "quasiparticle_weight_at_conduction_bottom": 0.76, "gap_between_the_same_states_in_r²SCAN_eV": 1.03, "gap_between_the_same_states_with_bare_exchange_eV": 9.2, "band_gap_with_spin_orbit_eV": 1.69, "least_direct_gap_with_spin_orbit_eV": 1.81}, "structure": {"origin_choice": 2, "cell": {"a": 10.423}, "sites": [["Bi", "16c", 0, 0, 0], ["Pt", "16d", 0.5, 0.5, 0.5], ["O", "8a", 0.125, 0.125, 0.125], ["O", "48f", 0.4183, 0.125, 0.125]], "relaxed_in": "r²SCAN", "starting_structure": "a calculated one from the Materials Project"}, "ground_state": {"method": "r²SCAN", "program": "dft", "energy_above_hull_meV_per_atom": 11, "band_gap_eV": 1.03, "band_gap_with_spin_orbit_eV": 0.78, "magnetic_order": "none"}, "notes_on_the_results": {"notes": ["On 64 k-points, with the screening and the empty bands cut off at 100 eV, G₀W₀'s gap is an unconverged 1.75 eV. Extrapolating the mesh, from 16 and 64 points, changes that by 0.00 eV. Extrapolating the basis, by runs with harder PAW files and cutoffs of up to 260 eV on a coarser mesh, and by a remainder that is fitted to higher cutoffs in small cells, changes it by +0.19 eV. The numerical error is about ±0.06 eV, mostly from the basis.", "With the coupling, r²SCAN's least direct gap is 0.87 eV. Its bands are taken not to be inverted, since the states on the gap's two sides don't exchange their weights on the elements."]}, "run_times": {"this_property": ["G₀W₀@r²SCAN quasiparticle energies with their ground state, 4 runs (22 atoms): from 14 s (4 k-points, 751 bands, 100 eV screening cutoff) to 48 s (4 k-points, 1,486 bands, 165 eV screening cutoff) on 4 vCPUs (Intel Xeon), summing to 1.9 min.", "G₀W₀@r²SCAN quasiparticle energies with their ground state, 2 runs (22 atoms): 21 s (4×4×4 k-mesh, 751 bands, 100 eV screening cutoff) and 72 s (4 k-points, 2,819 bands, 260 eV screening cutoff) on 16 vCPUs (Intel Xeon).", "r²SCAN single point with band energies, 3 runs (22 atoms, 3×3×3 k-mesh): from 5 s (bands at 1 k-point) to 22 s (bands at 9 k-points) on 4 vCPUs (Intel Xeon), summing to 33 s.", "r²SCAN+SOC single point with band energies, 2 runs (22 atoms, 3×3×3 k-mesh): 11 s (with a search for the band edges over many further k-points) and 11 s (bands at 9 k-points) on 16 vCPUs.", "Together these used 40 vCPU-minutes."]}}